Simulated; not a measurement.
{"formula": "Ba3FeSb2O9", "space_group": "C2/m", "property": "Bader charges", "method": {"name": "r²SCAN+U (U = 2.5 eV on Fe), with Bader's analysis of the density", "program": "our DFT code", "known_error": "In our tests on over 100 crystals, our DFT code's and VASP's mean charges of an element differed by 0.01 e in the median, and by about 0.3 e at most, in perchlorates, where our DFT code's match a calculation with all the electrons."}, "notes": ["A Bader charge is not an oxidation state: in a salt it's usually smaller, and in an alloy it also counts how the atoms share the space.", "Our own script averages the atoms' charges, and gives any maximum of the density on a bond between two like atoms of a non-metal or metalloid to those atoms.", "Electrons between the atoms, as in an electride, count as an atom's unless the density has a maximum there.", "The values leave out spin–orbit coupling.", "The remaining notes are on the crystal's structure and ground state.", "r²SCAN+U can choose the wrong magnetic order, or give one to a crystal that really has none.", "With a U, an order of the d orbitals can distort a crystal far more than it really does."], "caution": "The crystal's structure or ground state is in some doubt; see the notes after the results.", "values": {"mean_charges_e": {"Ba": 1.59, "Fe": 1.54, "Sb": 2.99, "O": -1.37}, "mean_basin_volumes_Å3": {"Ba": 21.4, "Fe": 9.2, "Sb": 9.0, "O": 12.9}}, "structure": {"cell": {"a": 9.984, "b": 5.827, "c": 7.146, "beta": 91.21}, "sites": [["Ba", "2a", 0, 0, 0], ["Ba", "4i", 0.3345, 0, 0.3441], ["Fe", "2c", 0, 0, 0.5], ["Sb", "4i", 0.3315, 0, 0.8292], ["O", "2b", 0, 0.5, 0], ["O", "4e", 0.25, 0.25, 0], ["O", "4i", 0.1654, 0, 0.6781], ["O", "8j", 0.09, 0.2586, 0.3211]], "relaxed_in": "r²SCAN+U (U = 2.5 eV on Fe)", "starting_structure": "a calculated one from the Alexandria database"}, "ground_state": {"method": "r²SCAN+U", "program": "our DFT code", "energy_above_hull_meV_per_atom": 13, "magnetic_order": "antiferromagnetic"}, "notes_on_the_results": {"notes": ["The remaining notes are on the crystal's structure and ground state.", "The crystal's relaxation began in space group P-3m1 with 15 atoms in the primitive cell, and didn't keep that symmetry.", "The ground state's Fermi level lies about 0.5 eV above a gap of about 0.9 eV, with 2 electrons between them for every 30 atoms.", "The crystal comes out as a metal with its U, which suits insulators: a U favours moments, and an order of charges or orbitals that would open a gap can be missed."]}, "run_times": {"this_property": ["Our DFT code, r²SCAN+U single point with Bader charges (30 atoms, 256 k-points, spin-polarised): 4.8 min on 16 vCPUs (AMD EPYC)."]}}